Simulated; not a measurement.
{"formula": "FeZr(PO4)3", "space_group": "Pna2_1", "property": "magnetic ground state among collinear orders", "method": {"name": "r²SCAN+U (U = 2.5 eV on Fe)", "program": "dft", "known_error": "On oxides and halides with a U in our tests, it told rightly whether a magnet has a net moment or is an antiferromagnet in 158 of 184, missed measured ordered moments by 0.3 μB on average, and gave an order to 10 of 11 that really have none. Its competing phases and elements may have used any of our builds. Put on one zero, their energies agreed within 0.13 meV per atom in nine of ten, but about one magnetic run in fifty ended in another state."}, "notes": ["The moments are spins alone, and a site's is that within a sphere whose radius is about 0.4 of its atom's shortest bond.", "A label such as O1 counts that element's sites, in the structure's order.", "In our tests on oxides, the gap in r²SCAN with a U missed measured ones by 0.5 eV on average, and was about as often too wide as too narrow."], "caution": "Some of these results are doubtful; see the notes after them.", "structure": {"cell": {"a": 8.897, "b": 8.84, "c": 12.336}, "sites": [["Fe", "4a", 0.0418, 0.0019, 0.005], ["Zr", "4a", 0.0354, 0.5, 0.2614], ["P", "4a", 0.0982, 0.1259, 0.7377], ["P", "4a", 0.1219, 0.6514, 0.5252], ["P", "4a", 0.2455, 0.2173, 0.392], ["O", "4a", 0.0054, 0.9468, 0.1551], ["O", "4a", 0.0213, 0.5893, 0.6152], ["O", "4a", 0.0616, 0.0635, 0.8508], ["O", "4a", 0.0762, 0.581, 0.4176], ["O", "4a", 0.0755, 0.2981, 0.739], ["O", "4a", 0.1002, 0.8231, 0.5108], ["O", "4a", 0.1347, 0.1269, 0.4606], ["O", "4a", 0.1495, 0.6109, 0.8315], ["O", "4a", 0.1585, 0.3127, 0.3103], ["O", "4a", 0.1623, 0.8138, 0.971], ["O", "4a", 0.2139, 0.1224, 0.0507], ["O", "4a", 0.2366, 0.5921, 0.2123]], "relaxed_in": "r²SCAN+U (U = 2.5 eV on Fe)", "starting_structure": "a calculated one from the Alexandria database"}, "values": {"magnetic_order": "antiferromagnetic", "kind_of_order_is_decided_in_this_method": true, "net_moment_μB_per_formula_unit": 0.0, "site_moments_μB": {"Fe": [4.03, -4.03], "O1": [0.15, -0.15, 0.07, -0.07], "O3": [0.26, -0.26], "O4": [0.13, -0.13], "O5": [0.08, -0.08], "O6": [0.32, -0.32], "O7": [0.31, -0.31], "O8": [0.13, -0.13], "O9": [0.07, -0.07], "O10": [0.28, -0.28], "O12": [0.06, -0.06]}, "list_of_orders": [{"order": "the ground state's order (spins opposed in half of the Fe–Fe pairs at 6.24 Å, all at 6.26 Å and none at 6.31 Å)", "energy_meV_per_magnetic_atom": -4.9}, {"order": "parallel spins", "energy_meV_per_magnetic_atom": 0}, {"order": "spins opposed in half of the Fe–Fe pairs at 6.24 Å, none at 6.26 Å and none at 6.31 Å", "energy_meV_per_magnetic_atom": 4.5}, {"order": "spins opposed in all of the Fe–Fe pairs at 6.24 Å, none at 6.26 Å and none at 6.31 Å", "energy_meV_per_magnetic_atom": 7.7}]}, "ground_state": {"method": "r²SCAN+U", "program": "dft", "energy_above_hull_meV_per_atom": 140}, "notes_on_the_results": {"notes": ["By their coarse meshes of k-points, the list's energies can be several meV off.", "Spins are opposed in half of the Fe–Fe pairs at 6.21 Å and in all at 6.25 Å. The spins form (011) layers 3.6 Å apart, two up and two down. With its spins parallel, the net moment is 7.00 μB per formula unit, which counts the spin outside the spheres too.", "This is the lowest state found from 12 collinear starts. The list's distances and energies, per Fe, are from rougher runs with fewer k-points, on the structure relaxed from parallel spins. With the two compared states relaxed and with the full k-points, this state lies 13.7 meV per Fe below parallel spins. The list leaves out further states, from +27 up.", "In its magnetic order, a distortion shifts atoms by up to 0.02 Å, which is averaged out in the structure that is given.", "The electrons with a U may settle in several states, and this is the lowest that a search found in this cell."]}}